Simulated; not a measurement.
{"formula": "CuC3N3H4Br", "space_group": "P-1", "property": "Seebeck coefficient against doping and temperature", "of": {"carriers": "electrons"}, "method": {"name": "Boltzmann equation at a constant relaxation time, on r²SCAN's bands with spin–orbit coupling and without rVV10", "program": "The DFT code and BoltzTraP2 26.3.1", "known_error": "In our only tests with gaps over 1 eV in r²SCAN, on three oxides and TiCoSb, whose gaps reach 2.2 eV, it fell short of all 14 measured coefficients, typically by a third."}, "notes": ["BoltzTraP2 interpolated the bands from 172 k-points that symmetry leaves distinct, and misses further points near the edges by about 3 meV.", "Each mass is that of one parabolic band with as many electrons and the same conductivity or Seebeck coefficient.", "The values without an axis are for grains of all orientations side by side. In so low a symmetry the axes are the conductivity's principal ones, which are found anew at each doping and temperature.", "While one sign of carrier conducts, the coefficient depends on how the relaxation time changes with energy, and not on its length. The second set of values has scattering in proportion to the density of states, which in doped crystals missed measurements by more, nearly always falling short, and sometimes had the wrong sign.", "Doping only moves the Fermi level in the static crystal's bands, which is crude at 10²¹ per cm³. Phonon drag and polarons are left out, and whether the crystal can be so doped or so heated isn't calculated.", "The remaining notes are on the crystal's structure and ground state.", "r²SCAN binds monovalent Cu in halides too weakly against divalent Cu and the metal, by 0.3 to 0.5 eV for each Cu atom in our tests against measurement. So it makes the real CuCl, CuBr and CuI unstable, and halides with less Cu too stable.", "r²SCAN+rVV10 puts Cu's and Ag's filled d levels too high, so such a compound's gap is typically 0.6 to 1.1 eV too narrow, and can close."], "caution": "Some of these results are doubtful; see the notes after them.", "values": {"net_doping_per_cm3": [1e+18, 1e+19, 1e+20, 1e+21], "seebeck_coefficient_microvolt_per_K": {"300 K": [-718, -520, -323, -136], "600 K": [-772, -574, -376, -176], "900 K": [-797, -599, -400, -200]}, "seebeck_coefficient_with_scattering_by_density_of_states_microvolt_per_K": {"300 K": [-660, -462, -270, -119], "600 K": [-758, -559, -362, -173], "900 K": [-790, -592, -394, -196]}, "seebeck_coefficient_by_axis_microvolt_per_K": {"best conducting": {"300 K": [-713, -514, -318, -136], "600 K": [-769, -571, -372, -172], "900 K": [-790, -591, -393, -191]}, "second": {"300 K": [-728, -530, -332, -134], "600 K": [-774, -576, -377, -177], "900 K": [-807, -608, -410, -213]}, "third": {"300 K": [-730, -531, -334, -140], "600 K": [-788, -590, -391, -194], "900 K": [-816, -618, -419, -218]}}, "conductivity_over_relaxation_time_1e18_per_ohm_m_s": {"300 K": [0.0074, 0.074, 0.73, 6.4], "600 K": [0.0055, 0.055, 0.54, 5.0], "900 K": [0.0044, 0.044, 0.43, 4.0]}, "conductivity_over_relaxation_time_by_axis_1e18_per_ohm_m_s": {"best conducting": {"300 K": [0.015, 0.15, 1.5, 13], "600 K": [0.011, 0.11, 1.1, 9.7], "900 K": [0.0084, 0.084, 0.83, 7.7]}, "second": {"300 K": [0.0049, 0.049, 0.49, 4.5], "600 K": [0.0038, 0.038, 0.37, 3.4], "900 K": [0.0031, 0.031, 0.3, 2.8]}, "third": {"300 K": [0.0023, 0.023, 0.23, 2.1], "600 K": [0.0019, 0.019, 0.19, 1.7], "900 K": [0.0016, 0.016, 0.16, 1.5]}}, "fermi_level_above_the_conduction_band_bottom_eV": {"300 K": [-0.16, -0.1, -0.04, 0.04], "600 K": [-0.37, -0.25, -0.13, 0.01], "900 K": [-0.59, -0.41, -0.23, -0.04]}, "conductivity_mass_in_electron_masses": {"300 K": [3.8, 3.8, 3.9, 4.4], "600 K": [5.1, 5.1, 5.2, 5.7], "900 K": [6.4, 6.5, 6.5, 7.0]}, "seebeck_mass_in_electron_masses": {"300 K": [5.7, 5.7, 5.7, 5.3], "600 K": [4.3, 4.3, 4.3, 3.9], "900 K": [3.5, 3.5, 3.5, 3.2]}, "highest_power_factor_over_relaxation_time_1e10_W_per_m_K2_s": {"300 K": 13, "600 K": 15, "900 K": 16}, "doping_at_that_power_factor_per_cm3": {"300 K": 6e+20, "600 K": 8e+20, "900 K": 1e+21}, "seebeck_coefficient_at_that_power_factor_microvolt_per_K": {"300 K": -175, "600 K": -193, "900 K": -200}, "gap_of_these_bands_eV": 2.49}, "structure": {"cell": {"a": 6.063, "b": 6.665, "c": 7.411, "alpha": 83.05, "beta": 71.29, "gamma": 86.72}, "sites": [["Cu", "2i", 0.0165, 0.2598, 0.4766], ["C", "2i", 0.2836, 0.8064, 0.7632], ["C", "2i", 0.3447, 0.1275, 0.6948], ["C", "2i", 0.4446, 0.0528, 0.0899], ["N", "2i", 0.1667, 0.8753, 0.6461], ["N", "2i", 0.2047, 0.0816, 0.6033], ["N", "2i", 0.3982, 0.9595, 0.7964], ["H", "2i", 0.291, 0.6523, 0.8252], ["H", "2i", 0.282, 0.9807, 0.1777], ["H", "2i", 0.4135, 0.2749, 0.6895], ["H", "2i", 0.4101, 0.2125, 0.0547], ["Br", "2i", 0.2244, 0.5438, 0.2511]], "relaxed_in": "r²SCAN+rVV10", "starting_structure": "a measured one from the Crystallography Open Database"}, "ground_state": {"method": "r²SCAN+rVV10", "program": "dft", "energy_above_hull_meV_per_atom": 232, "magnetic_order": "none"}, "notes_on_the_results": {"notes": ["The bands have a gap of 2.49 eV, against a gap of 2.50 eV without spin–orbit coupling.", "Within 0.3 eV of their bottom, the conduction bands have minima at the zone-boundary point k = (0.5, 0, 0.5) (one valley), at the zone-boundary point k = (0, 0.5, 0.5) (one valley, 0.03 eV higher) and at a point near k = (0.18, −0.22, 0.43) (2 valleys, 0.18 eV higher). Here k is in the reciprocal axes of the conventional cell. Valleys with a barrier of under 15 meV between them count as one.", "The highest power factor is sought among the dopings of 10¹⁷ to 10²¹ per cm³ that give the coefficient the carriers' own sign, and leave the Fermi level within 0.5 eV of the gap. At 900 K it is still rising at one of those limits."]}, "run_times": {"this_property": ["r²SCAN single point (24 atoms, 36 k-points): 13 s on 4 vCPUs (AMD EPYC).", "r²SCAN single point (24 atoms, 144 k-points): 15 s on 16 vCPUs (AMD EPYC).", "r²SCAN single point with band energies, 2 runs (24 atoms, 36 k-points): 8 s (bands at 67 k-points) and 13 s (bands at 155 k-points) on 16 vCPUs (AMD EPYC).", "r²SCAN+SOC single point with band energies, 2 runs (24 atoms, 36 k-points): 26 s (bands at 74 k-points) and 48 s (bands at 138 k-points) on 16 vCPUs (AMD EPYC).", "BoltzTraP2, band interpolation and Boltzmann transport (24 atoms, 15 bands, 172 irreducible k-points): 5 s on 4 vCPUs (Intel Xeon).", "BoltzTraP2, band interpolation and search for valleys (24 atoms, 15 bands, 172 irreducible k-points): 2 s on 4 vCPUs (Intel Xeon).", "Together these used 31 vCPU-minutes."]}}